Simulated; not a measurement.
{"formula": "Bi5CuS8", "space_group": "C2", "property": "dielectric response", "method": {"name": "r²SCAN perturbation theory, at 0 K", "program": "dft", "known_error": "In our tests of r²SCAN on salts of Pb or Bi, without spin–orbit coupling, the static permittivity was typically 17% from the measured one and up to 68% (12 crystals), and the electronic permittivity was typically 26% too low where it was over 10 (6 crystals)."}, "notes": ["r²SCAN can greatly overstate the polar distortion of a salt of Pb or Bi, and the frequencies and the static permittivity may then be well off.", "Our six compounds of Cu had electronic permittivities 15 to 38% too high.", "The indices and the reflectance, at normal incidence, hold well below the gap and above the vibrations, and the polarisability is by Clausius and Mossotti's relation. A single permittivity is a mean over directions, and the single index and the reflectance follow from the mean electronic permittivity. The principal indices are listed lowest first, and the birefringence is their spread.", "Tensors have x along a and y in the plane of a and b, and a Born tensor is that of the atom at its site's listed position, with a row for each direction of the field. An element's sites are numbered in the structure's order.", "The listed frequencies are harmonic, at Γ and transverse, with each degenerate set given once. Stability away from Γ wasn't calculated.", "The static permittivity is for a cell that keeps its shape, so it leaves out any part from a piezoelectric strain.", "The remaining notes are on the crystal's structure and ground state.", "r²SCAN puts Cu's and Ag's filled d levels too high, so such a compound's gap is typically 0.6 to 1.1 eV too narrow, and can close.", "With spin–orbit coupling a gap in r²SCAN is usually too narrow, so it needn't be nearer the real one than the gap without."], "caution": "Some of these results are doubtful; see the notes after them.", "structure": {"cell": {"a": 13.155, "b": 4.054, "c": 14.283, "beta": 114.47}, "sites": [["Bi", "2a", 0, 0, 0], ["Bi", "4c", 0.1561, 0.5033, 0.8447], ["Bi", "4c", 0.2154, 0.5461, 0.3655], ["Cu", "2b", 0, 0.7221, 0.5], ["S", "4c", 0.0061, 0.9959, 0.8052], ["S", "4c", 0.1259, 1.0018, 0.4523], ["S", "4c", 0.1424, 0.5185, 0.6531], ["S", "4c", 0.1631, 0.4933, 0.0681]], "relaxed_in": "r²SCAN", "starting_structure": "a calculated one from the Materials Project"}, "values": {"static_permittivity": 96.5, "electronic_permittivity": 13.3, "ionic_permittivity": 83.2, "refractive_index": 3.64, "principal_refractive_indices": [3.404, 3.613, 3.899], "birefringence": 0.495, "reflectance_below_the_gap": 0.324, "electronic_polarisability_Å3_per_formula_unit": 66.5, "static_permittivity_tensor": [[53.5, 0, -9.1], [0, 197, 0], [-9.1, 0, 39.3]], "electronic_permittivity_tensor": [[12.7, 0, -0.6], [0, 15.2, 0], [-0.6, 0, 11.9]], "born_charges_e": [{"site": "Bi1", "mean": 6.01, "tensor": [[6.41, 0, -2.34], [0, 7.2, 0], [-0.6, 0, 4.42]]}, {"site": "Bi2", "mean": 5.36, "tensor": [[4.71, 0.14, -1.04], [0.22, 6.26, 0.03], [-0.34, 0.17, 5.12]]}, {"site": "Bi3", "mean": 4.41, "tensor": [[3.78, 0.13, -0.21], [0.09, 5.96, -0.44], [-1.34, -0.23, 3.5]]}, {"site": "Cu", "mean": 1.04, "tensor": [[1.24, 0, -0.05], [0, 0.87, 0], [-0.07, 0, 1.02]]}, {"site": "S1", "mean": -3.64, "tensor": [[-3.71, -0.03, 0.86], [-0.01, -4.56, -0.11], [0.29, -0.25, -2.66]]}, {"site": "S2", "mean": -2.42, "tensor": [[-1.74, 0.03, 0.36], [-0.22, -2.95, -0.26], [0.55, -0.06, -2.58]]}, {"site": "S3", "mean": -2.81, "tensor": [[-2.62, 0.05, 1.85], [0.32, -2.83, 0.02], [2.24, -0.28, -2.99]]}, {"site": "S4", "mean": -4.42, "tensor": [[-4.25, 0, -0.63], [-0.01, -5.91, 0.07], [-1.08, 0.05, -3.1]]}], "infrared_active_frequencies_cm-1": [22, 35, 41, 43, 48, 50, 57, 60, 64, 66, 70, 80, 90, 94, 97, 110, 119, 134, 136, 141, 163, 169, 184, 186, 205, 214, 219, 220, 224, 233, 235, 239, 248, 262, 268, 274, 290, 304, 315], "permittivity_that_each_adds": [12.7, 0.35, 0.48, 0.22, 3.66, 0.87, 2.88, 0.24, 0.02, 34.7, 4.53, 1.09, 2.63, 0.79, 8.72, 0.12, 0.04, 2.72, 0.64, 1.65, 1.08, 0.03, 2.04, 0.08, 0.04, 0.01, 0.25, 0.4, 0.0, 0.03, 0.01, 0.05, 0.01, 0.0, 0.01, 0.11, 0.0, 0.0, 0.01], "other_optical_frequencies_cm-1": [], "highest_polar_longitudinal_frequency_cm-1": 316}, "ground_state": {"method": "r²SCAN", "program": "dft", "energy_above_hull_meV_per_atom": 11, "magnetic_order": "none"}, "notes_on_the_results": {"notes": ["The least direct gap is only 0.32 eV in r²SCAN, whose gaps are usually too narrow, and spin–orbit coupling is left out, so the electronic permittivity and the figures that follow from it may be far off.", "Of the 83.2 that the ions add to the mean permittivity, 34.7 comes from the vibration at 66 cm⁻¹ (kinetic energy 62% S and 35% Bi), 12.7 from that at 22 cm⁻¹ (82% Bi and 15% S) and 8.72 from that at 97 cm⁻¹ (70% S, 17% Cu and 13% Bi). The polar vibrations' mean frequency, weighted by what each adds and taken over inverse squares, is 46 cm⁻¹.", "The lowest optical vibration's kinetic energy is 82% Bi and 15% S, and the highest one's 92% S.", "Spin–orbit coupling closes the gap in r²SCAN, so these values, which leave it out, may be far off.", "The remaining notes are on the crystal's structure and ground state.", "Spin–orbit coupling takes the ground state's density of states at the Fermi level from 0.00 to 0.02 per eV per atom."]}, "run_times": {"this_property": ["r²SCAN DFPT Γ-point phonons, permittivity and Born charges with their ground state (14 atoms, 135 k-points, 270-point k-mesh for the density and further k-points of its own for the field's response): 5.9 min on 16 vCPUs (Intel Xeon).", "r²SCAN DFPT Γ-point phonons with their ground state (14 atoms, 480 k-points): 13 min on 16 vCPUs (Intel Xeon).", "Together these used 5.0 vCPU-hours."]}}